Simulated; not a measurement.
{"material": "amorphous SiO₂/largely crystalline HfO₂ with an oxide layer of 50% La and 50% Na, at 10.9×10¹⁴ cations/cm²", "family": "thinner and thicker dipole layers between amorphous silica and largely crystalline hafnia", "design": {"dopant": "Na", "codopant": "La", "share": 50, "cations": 12}, "added_cations_1e14_per_cm2": {"La": 5.44, "Na": 5.44}, "method": "Learned potentials made this structure. NEP89 quenched the two films, and PET-MAD relaxed them, and then, with every mass set to 25 u, melted the middle of the stack at 5000 K, held it at 3200 K for 4.5 ps, cooled it to 1400 K in 9 ps and then to 100 K, and relaxed it. r²SCAN at 500 eV (PAW, Γ point, dipole correction) then relaxed it for up to 12 steps, towards 0.12 eV/Å. Atoms tagged 0 stayed where the potentials put them, and those tagged 2 moved as one body. The undoped stacks' and crystalline oxides' values were calculated beforehand in the DFT code, with the same PAW files. A threshold shift is the vacuum step of a blank, which is the same stack with a layer of HfO₂, less this stack's. The blank's layer has as many cations as this one. What HSE06 adds to the blank is taken from a blank with eight. No cell was tested for whether bonds still join the silica to the hafnia.", "check_against_measurements": "At this dose the method failed its check. With La, Al and Y, mean shifts from the blank were 0.37 V off, where predicting no shift gives 0.29, though the three came out in the measured order. From the stack with no layer, which wasn't the check's zero, they were 0.20 V off. The measured values were interpolated or scaled from other doses, and the other elements and quantities are unchecked at this one. Measured with La alone, in other stacks: −55 mV for each 10¹⁴/cm² (Suarez-Segovia et al., IEEE Electron Device Letters), and −0.35 V from a cap of unknown dose (Sato et al., VLSI Symposium 2008). No measured shift was compared for Na.", "limits": "There is no silicon channel, gate metal or fixed charge, and the layer was put at the interface by hand. The potentials have no explicit long-range electrostatics. PET-MAD's energies favour large dipoles more than r²SCAN's do, so it probably exaggerates differences between layers. The slab's free faces can set its gap. The melt's height is fixed by an assumed volume for each oxide, which the added thickness mostly repeats.", "note": "This is one small glass. Its step scatters from glass to glass by 0.6 to 1.2 V, depending on the layer, so only the mean of many is a prediction. A state's shares are as the DFT code divides it among the atoms, and another division would give other shares.", "zero_of_the_shifts": "The blank only adds HfO₂ to HfO₂, which should shift nothing, yet its vacuum step lies 0.41 ± 0.05 V from that of the stack with no layer, for an unknown cause. So the zero of these shifts is unsure by about that much, and those from the blank were mostly more negative than the measured ones.", "threshold_shift_of_all_cells_V": {"mean": -1.613, "standard_error": 0.081, "cells": 126, "mean_from_the_stack_with_no_layer": -1.198}, "r2SCAN": {"vacuum_step_hafnia_less_silica_eV": -0.017, "slab_gap_eV": 3.769, "highest_filled_state_shares": {"Si": 0.0, "O": 0.93, "Hf": 0.06, "Na": 0.0, "La": 0.01}, "lowest_empty_state_shares": {"Si": 0.26, "O": 0.66, "Hf": 0.0, "Na": 0.07, "La": 0.01}, "threshold_shift_V": -1.826, "largest_force_left_eV_per_angstrom": 0.392, "dopants": {"La": {"effective_coordination_number": 5.23, "oxygen_bond_angstrom": 2.429, "share_of_its_oxygens_on_Si": 0.45, "share_of_its_oxygens_on_Hf": 0.64}, "Na": {"effective_coordination_number": 3.72, "oxygen_bond_angstrom": 2.284, "share_of_its_oxygens_on_Si": 0.61, "share_of_its_oxygens_on_Hf": 0.43}}, "Si_O_Si_bridges": 39, "oxygens_on_one_Si": 18, "O_O_bonds": 0}, "structure_from_the_learned_potentials": {"cell_angstrom": [10.5, 10.5, 30.0], "elements": "Si O O O O Si O Si O O O O O O O O Si O O O O Si Si O Si Si Si Si O O O O O O O O O Si O O O Si Si O O O Si O Si Si Si Si O O Si O O O O O O O Si Si O O Si Si O Si O O Hf O O O Hf O O Hf O Hf Hf Hf O O O Hf Hf Hf O O O O O O O O O O O Hf O Hf Hf O O O Hf Hf O Hf O Hf O O O O O Hf Hf O O O O O Hf O O O O Hf Hf O Hf O O O O O O O Hf Hf Na Na O O La O La O La Na O O O Na Na La O O O Na O O La La", "tags": "111110011001101000000000011101110111111111001001100110110110101100000001212111111121211212121212122122221121111111212222212221112212211122221222111111111111111111111111", "positions_angstrom": [[0.196, 9.139, 10.885], [5.49, 6.517, 13.069], [10.097, 9.932, 17.305], [1.011, 7.726, 10.969], [4.169, 10.393, 10.586], [8.188, 0.898, 6.905], [1.486, 5.811, 5.256], [3.95, 1.358, 11.423], [0.688, 5.406, 12.322], [5.612, 6.841, 7.253], [10.018, 4.666, 8.516], [8.357, 3.501, 10.012], [9.846, 10.005, 14.726], [2.063, 1.444, 7.876], [9.206, 9.034, 10.185], [3.98, 1.221, 5.928], [5.26, 0.381, 6.498], [0.76, 6.857, 7.572], [5.217, 0.581, 8.099], [10.128, 4.132, 6.009], [8.543, 2.496, 7.232], [6.962, 6.324, 8.051], [1.515, 7.2, 6.165], [6.756, 0.891, 6.093], [4.861, 9.972, 9.207], [1.604, 6.262, 11.325], [9.431, 2.353, 10.551], [5.793, 3.181, 12.768], [9.312, 0.175, 5.931], [3.361, 5.936, 14.614], [8.245, 5.906, 11.448], [3.118, 6.205, 11.921], [3.102, 7.544, 6.379], [10.478, 9.602, 12.408], [2.838, 1.166, 12.514], [1.352, 3.427, 13.924], [6.351, 9.412, 9.814], [10.049, 0.481, 16.056], [1.188, 10.223, 10.121], [10.412, 1.811, 9.293], [6.621, 5.434, 9.374], [4.102, 5.73, 13.183], [1.259, 4.335, 5.97], [4.125, 8.691, 8.514], [1.636, 5.526, 9.844], [7.865, 5.227, 7.186], [2.407, 1.551, 6.246], [10.472, 7.499, 14.066], [0.238, 3.913, 12.888], [0.943, 5.465, 8.393], [9.067, 4.085, 7.265], [7.882, 9.141, 9.235], [4.489, 4.069, 13.268], [0.387, 9.993, 7.795], [0.435, 9.036, 13.919], [6.342, 0.488, 16.841], [1.448, 0.438, 5.55], [8.599, 1.232, 11.29], [5.404, 2.256, 18.879], [7.754, 7.709, 8.484], [0.063, 3.039, 11.512], [8.077, 10.421, 8.25], [7.495, 4.792, 10.639], [6.595, 1.79, 17.773], [0.643, 8.482, 5.613], [5.111, 9.277, 6.174], [0.287, 9.986, 6.172], [4.492, 8.036, 7.057], [2.027, 2.975, 5.512], [0.948, 0.635, 8.797], [1.867, 4.512, 7.473], [7.718, 1.349, 18.886], [8.383, 9.937, 23.205], [4.357, 5.03, 18.118], [4.503, 9.93, 24.691], [7.683, 2.927, 21.086], [1.463, 1.22, 20.827], [0.868, 1.365, 16.144], [2.536, 1.262, 19.042], [3.559, 3.113, 18.534], [7.246, 8.985, 13.144], [0.88, 8.371, 20.905], [0.549, 1.176, 24.302], [5.747, 9.141, 17.364], [7.268, 1.188, 22.922], [4.311, 6.425, 20.716], [9.912, 4.169, 16.45], [5.8, 1.183, 24.316], [7.711, 6.711, 17.239], [3.14, 6.421, 23.211], [5.348, 10.217, 19.725], [1.694, 9.923, 24.73], [7.303, 8.34, 18.412], [4.503, 6.425, 24.693], [7.261, 5.372, 18.589], [1.695, 6.42, 24.73], [2.754, 9.87, 21.121], [6.948, 6.437, 24.744], [1.698, 2.922, 24.729], [7.438, 5.403, 15.559], [4.553, 4.681, 22.728], [0.551, 8.174, 24.307], [4.549, 1.178, 22.73], [0.55, 4.673, 24.306], [8.389, 3.533, 15.46], [9.577, 7.035, 16.699], [4.506, 2.933, 24.685], [1.706, 6.422, 20.875], [0.373, 8.106, 17.782], [3.456, 9.912, 19.07], [6.154, 7.624, 16.158], [6.703, 1.142, 20.635], [7.935, 6.458, 21.168], [1.095, 4.42, 20.793], [9.796, 1.188, 22.718], [2.716, 2.962, 21.136], [9.8, 8.182, 22.723], [4.553, 8.173, 22.733], [9.753, 9.937, 24.676], [5.8, 4.683, 24.318], [8.386, 6.437, 23.211], [9.948, 4.906, 19.733], [7.271, 8.185, 22.925], [6.949, 2.934, 24.738], [6.946, 9.934, 24.735], [10.057, 7.82, 19.507], [8.131, 4.759, 20.243], [0.217, 10.198, 20.569], [2.022, 1.173, 22.914], [9.754, 6.431, 24.684], [2.103, 4.482, 19.046], [8.384, 2.938, 23.207], [3.139, 9.924, 23.212], [9.351, 4.167, 13.69], [3.2, 6.434, 19.162], [0.206, 2.616, 20.433], [9.798, 4.685, 22.722], [2.026, 8.172, 22.921], [7.27, 4.69, 22.927], [2.022, 4.673, 22.916], [4.543, 7.983, 18.637], [9.756, 2.933, 24.678], [5.802, 8.18, 24.32], [3.138, 2.925, 23.208], [3.226, 8.115, 15.628], [5.329, 8.534, 11.954], [3.824, 9.907, 17.09], [6.816, 2.939, 13.976], [0.864, 5.601, 15.422], [1.838, 6.874, 17.087], [5.102, 4.745, 16.021], [7.677, 10.033, 21.128], [7.895, 6.862, 13.525], [1.962, 3.228, 9.977], [3.605, 2.928, 16.592], [6.365, 3.962, 11.472], [8.804, 1.491, 15.701], [6.0, 2.581, 9.513], [10.464, 2.941, 18.191], [2.605, 1.445, 14.784], [5.398, 1.639, 12.295], [3.91, 2.467, 10.3], [6.863, 3.089, 16.846], [8.894, 9.921, 19.255], [1.889, 9.464, 14.412], [2.026, 8.421, 19.137], [6.101, 7.91, 20.633], [7.95, 0.486, 13.377]]}, "structure_after_r2SCAN": {"cell_angstrom": [10.5, 10.5, 30.0], "elements": "Si O O O O Si O Si O O O O O O O O Si O O O O Si Si O Si Si Si Si O O O O O O O O O Si O O O Si Si O O O Si O Si Si Si Si O O Si O O O O O O O Si Si O O Si Si O Si O O Hf O O O Hf O O Hf O Hf Hf Hf O O O Hf Hf Hf O O O O O O O O O O O Hf O Hf Hf O O O Hf Hf O Hf O Hf O O O O O Hf Hf O O O O O Hf O O O O Hf Hf O Hf O O O O O O O Hf Hf Na Na O O La O La O La Na O O O Na Na La O O O Na O O La La", "tags": "111110011001101000000000011101110111111111001001100110110110101100000001212111111121211212121212122122221121111111212222212221112212211122221222111111111111111111111111", "positions_angstrom": [[0.141, 9.169, 10.861], [5.227, 6.511, 12.966], [9.461, 10.236, 17.076], [0.872, 7.723, 10.916], [4.11, 10.353, 10.566], [8.188, 0.898, 6.905], [1.486, 5.811, 5.256], [3.689, 1.195, 11.5], [0.331, 5.271, 11.93], [5.612, 6.841, 7.253], [10.018, 4.666, 8.516], [8.236, 3.485, 9.95], [9.238, 10.014, 14.515], [2.063, 1.444, 7.876], [9.177, 9.018, 10.155], [3.98, 1.221, 5.928], [5.26, 0.381, 6.498], [0.76, 6.857, 7.572], [5.217, 0.581, 8.099], [10.128, 4.132, 6.009], [8.543, 2.496, 7.232], [6.962, 6.324, 8.051], [1.515, 7.2, 6.165], [6.756, 0.891, 6.093], [4.861, 9.972, 9.207], [1.393, 6.253, 11.269], [9.19, 2.258, 10.51], [5.502, 3.243, 12.57], [9.312, 0.175, 5.931], [3.14, 5.97, 14.62], [7.931, 5.74, 11.454], [2.82, 6.192, 11.997], [3.102, 7.544, 6.379], [10.413, 9.693, 12.352], [2.8, 0.782, 12.748], [1.1, 3.647, 13.844], [6.321, 9.388, 9.794], [9.447, 0.641, 15.724], [1.188, 10.195, 10.099], [10.391, 1.804, 9.387], [6.461, 5.402, 9.271], [3.867, 5.722, 13.192], [1.259, 4.335, 5.97], [4.125, 8.691, 8.514], [1.693, 5.556, 9.797], [7.865, 5.227, 7.186], [2.407, 1.551, 6.246], [10.105, 7.504, 13.897], [-0.128, 4.032, 12.904], [0.943, 5.465, 8.393], [9.067, 4.085, 7.265], [7.853, 9.158, 9.237], [4.222, 4.074, 13.162], [0.387, 9.993, 7.795], [-0.02, 9.061, 13.883], [5.568, 0.712, 16.603], [1.448, 0.438, 5.55], [8.297, 1.06, 10.978], [4.696, 2.518, 18.649], [7.754, 7.709, 8.484], [-0.492, 2.867, 11.796], [8.077, 10.421, 8.25], [7.247, 4.671, 10.542], [5.84, 1.994, 17.54], [0.643, 8.482, 5.613], [5.111, 9.277, 6.174], [0.287, 9.986, 6.172], [4.492, 8.036, 7.057], [2.027, 2.975, 5.512], [0.948, 0.635, 8.797], [1.867, 4.512, 7.473], [7.013, 1.599, 18.615], [7.75, 10.323, 22.876], [3.692, 5.282, 18.361], [3.869, 10.316, 24.362], [6.939, 3.257, 20.772], [0.78, 1.525, 20.536], [0.253, 1.546, 15.7], [1.774, 1.521, 18.726], [2.769, 3.444, 18.581], [6.923, 8.987, 12.926], [-0.037, 8.641, 20.557], [-0.085, 1.562, 23.973], [5.055, 9.338, 17.153], [6.635, 1.574, 22.593], [3.264, 6.931, 20.701], [9.253, 4.103, 16.559], [5.167, 1.569, 23.986], [7.17, 7.024, 17.04], [2.507, 6.807, 22.882], [4.684, 10.486, 19.433], [1.06, 10.309, 24.4], [6.624, 8.623, 18.2], [3.869, 6.811, 24.364], [6.396, 5.682, 18.265], [1.062, 6.806, 24.4], [2.179, 10.353, 20.829], [6.315, 6.823, 24.414], [1.064, 3.308, 24.4], [6.941, 5.575, 15.47], [3.919, 5.067, 22.398], [-0.082, 8.56, 23.977], [3.916, 1.564, 22.401], [-0.084, 5.059, 23.976], [7.833, 3.696, 15.322], [9.042, 7.221, 16.436], [3.872, 3.319, 24.355], [0.743, 6.744, 20.539], [-0.186, 8.401, 17.387], [2.753, 10.222, 18.825], [5.541, 7.8, 15.994], [5.966, 1.45, 20.389], [7.209, 6.849, 20.852], [0.18, 4.78, 20.465], [9.162, 1.574, 22.389], [2.103, 3.29, 20.736], [9.167, 8.568, 22.393], [3.92, 8.559, 22.404], [9.12, 10.323, 24.347], [5.166, 5.069, 23.988], [7.753, 6.823, 22.882], [8.997, 5.185, 19.45], [6.638, 8.571, 22.596], [6.315, 3.32, 24.408], [6.312, 10.32, 24.405], [9.314, 8.131, 19.053], [7.193, 5.115, 19.972], [-0.482, 10.534, 20.246], [1.389, 1.559, 22.585], [9.121, 6.817, 24.355], [1.23, 4.861, 18.738], [7.751, 3.324, 22.877], [2.505, 10.31, 22.883], [9.145, 4.498, 13.85], [2.361, 6.754, 18.988], [-0.501, 2.931, 20.183], [9.164, 5.071, 22.392], [1.393, 8.558, 22.592], [6.637, 5.076, 22.598], [1.389, 5.059, 22.587], [3.814, 8.242, 18.408], [9.123, 3.319, 24.349], [5.168, 8.566, 23.991], [2.505, 3.311, 22.878], [2.727, 8.078, 15.438], [5.007, 8.474, 11.882], [3.134, 10.186, 16.82], [6.727, 3.122, 13.578], [0.508, 5.224, 15.737], [1.322, 7.052, 17.0], [4.596, 5.064, 16.277], [6.998, 10.372, 20.832], [7.646, 6.882, 13.425], [1.479, 3.311, 10.689], [2.805, 3.393, 16.589], [5.931, 3.9, 11.144], [8.174, 1.603, 15.413], [4.555, 3.61, 9.285], [9.127, 2.68, 18.207], [2.306, 1.356, 14.984], [5.148, 1.673, 12.221], [3.276, 2.307, 10.464], [6.198, 3.237, 16.573], [8.147, 10.133, 18.925], [1.261, 9.507, 14.729], [1.295, 8.774, 18.911], [5.335, 8.266, 20.396], [7.475, 0.544, 13.071]]}, "run_times": ["melt and quench of 2 cells with the learned potential PET-MAD, 64 runs (168 atoms): 3,001 to 10,819 s each on 4 vCPUs (AMD EPYC, Intel Xeon).", "r²SCAN relaxation, 126 runs (168 atoms): 140 to 1,086 s each on 16 vCPUs (AMD EPYC, Intel Xeon).", "HSE06 single point, 4 runs (168 atoms): 629 to 934 s each on 16 vCPUs (AMD EPYC, Intel Xeon)."]}